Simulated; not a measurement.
{"formula": "MgGa2Se2S2", "space_group": "R-3m", "property": "point defect", "of": {"defect": "Si on Ga's site"}, "method": {"name": "r²SCAN+rVV10 supercell at one k-point, searched from several starting structures in PBEsol, corrected for its size, and set against HSE06's band edges", "program": "VASP 6.6.1, with our DFT code for the band edges and the permittivity, and pydefect 0.10.1 for the correction"}, "notes": ["Charges from +1 to −1 were calculated, in a supercell of 49 atoms whose images lie 10.1 Å apart. There, at one mean-value k-point, away from Γ, VASP relaxed twelve defect structures with PBEsol, and then, with r²SCAN+rVV10, the best at each charge that the defect held. A relaxation stops, often at its first step in the second functional, once it is predicted to gain under 4 meV more in the first or 8 meV in the second, and that gain is counted. One that runs out of steps may have up to 50 meV left. The size correction (after Kumagai and Oba) uses a static permittivity of 6.6 to 10.4 by axis.", "Only the nearest neighbours are listed, so longer bonds may be left out.", "The remaining notes are on the crystal's structure and ground state.", "The gap in r²SCAN+rVV10 is typically 20 to 30% too narrow, by our tests."], "caution": "Some of these results are doubtful; see the notes after them.", "structure": {"cell": {"a": 3.806, "c": 37.604}, "sites": [["Mg", "3a", 0, 0, 0], ["Ga", "6c", 0, 0, 0.2401], ["Se", "6c", 0, 0, 0.1227], ["S", "6c", 0, 0, 0.2982]], "relaxed_in": "r²SCAN+rVV10", "starting_structure": "a calculated one, made by putting other elements into a structure from the Materials Project or the Crystallography Open Database and relaxing it with the learned potential PET-OMat"}, "values": {"host_band_gap_eV": 2.38, "stable_charges": [1, 0], "further_charges_may_be_stable": true, "transition_levels": [{"charges": "+1/0", "above_valence_band_eV": null, "below_conduction_band_eV": null}], "formation_energy_with_fermi_level_at_valence_band_top_eV": {"+1": -0.66, "0": null, "-1": 3.88}, "formation_energy_with_fermi_level_in_mid_gap_eV": 0.53, "growth_for_these_energies": {"favours_the_defect": "most", "chemical_potentials_from_elements_at_0_K_eV": {"Si": -0.23, "Ga": -0.59}, "in_equilibrium_with": ["solid Ga₂Se₃ from the Materials Project", "solid GaSe from the Materials Project", "solid Mg₂SiS₄ from the Materials Project"]}, "unpaired_electrons": {"+1": 0, "0": 1}}, "ground_state": {"method": "r²SCAN+rVV10", "program": "our DFT code", "energy_above_hull_meV_per_atom": 0, "magnetic_order": "none"}, "notes_on_the_results": {"notes": ["Aligned by the mean electrostatic potential, HSE06's valence-band top lies 0.36 eV below r²SCAN+rVV10's, and its conduction-band bottom 0.21 eV above r²SCAN+rVV10's, whose gap is 1.81 eV with the supercell's settings. Unless it is said below, a deep level stays put while those edges move, so its depth changes by that edge's shift.", "It isn't known whether the defect can turn negative.", "At a charge of +1, it has 1 S at 2.04 Å and 3 Se at 2.35 Å, where Ga had 1 S at 2.18 Å and 3 Se at 2.46 Å. At a charge of 0 the defect has the localised electron. 27% of its orbital is on one Si, with 34% in all on two Se and 7% on one S nearby. The Si's bond to S, of 2.04 Å, lengthens by 0.07 Å, and its 3 bonds to Se, of 2.35 Å, lengthen by between 0.10 and 0.19 Å.", "At a charge of −1 it or the atoms near it can rearrange, but the best such structure that was found misses being stable by 0.09 eV where it comes nearest: it has 1 S at 2.11 Å and 2 Se at 2.53 Å, where Ga had 1 S at 2.18 Å and 3 Se at 2.46 Å (of which 1 Se is now 4.01 Å away), and lies 1.5 Å off the site.", "The following capture's numbers are only for information, and aren't settled, since the energy of one of its two charges isn't. At a charge of 0 the defect can capture a hole from the valence-band top, which frees 2.08 eV. The atoms then move, by 3.8 amu^½ Å in mass-weighted distance, and give 0.73 eV to phonons, so the emission peaks at 1.35 eV. Of that relaxation, 0.15 eV is the correction for the cell's size, mostly for the ions' polarisation beyond it. The motion and its forces are only those within the cell. By the forces that set off that motion, the phonons' mean energy is 27 meV, and so the Huang–Rhys factor is 28. That makes the band 0.33 eV wide at half its height in the cold, and 0.48 eV at 300 K. The two states' parabolas cross 0.62 eV up, which is the classical barrier to capture without light. Any error in HSE06's gap passes into these energies.", "At a charge of 0 the electron is loosely trapped. In our tests such ones came out up to 1.1 eV deeper than in HSE06, so that charge's energy and levels aren't settled.", "These numbers aren't settled, and are only for information. With the Fermi level at the valence-band top, the formation energy came out at 1.42 eV at a charge of 0. A localised carrier's energy is from an orbital of the distorted cell without it, and moves with its band edge from r²SCAN to HSE06. Counted from the valence-band top, the runs put the level (+1/0) at 2.08 eV.", "With the Fermi level less than 0.66 eV above the valence-band top its energy is below zero, so it would form until it had pushed the Fermi level back."], "on_the_method": {"known_error": "Twenty donors' levels were 0.15 eV from measured ones on average, but the seven deeper than 0.1 eV were 0.4 off and the worst 1.4; formation energies were 0.5 eV off for Schottky and Frenkel pairs, nearly all in halides, and a like calculation of neutral oxygen vacancies was 0.8 eV off."}}, "run_times": {"this_property": ["Our DFT code, r²SCAN single point, 2 runs (7 atoms): 6 s (100 k-points) and 8 s (256 k-points) on 4 vCPUs (AMD EPYC).", "Our DFT code, r²SCAN single point with band energies, 2 runs (7 atoms, 100 k-points): 6 s (bands at 3 k-points) and 10 s (bands at 59 k-points) on 4 vCPUs (AMD EPYC).", "Our DFT code, HSE06 single point with band energies (7 atoms, 100 k-points, bands at 2 k-points): 6.7 min on 16 vCPUs (AMD EPYC).", "Our DFT code, r²SCAN single point with band energies (7 atoms, 128 k-points, bands at 4 k-points): 10 s on 4 vCPUs (Intel Xeon).", "Our DFT code, r²SCAN DFPT Γ-point phonons, permittivity and Born charges with their ground state (7 atoms, 98 k-points, further k-points of its own for the field's response): 14 s on 16 vCPUs (AMD EPYC).", "pydefect, finite-size charge corrections, 18 runs: 2 to 3 s each on 4 vCPUs (AMD EPYC), summing to 41 s.", "Its runs, timed or not, include those on the perfect crystal, and any on an element, but not those behind its hull of competing phases."]}}